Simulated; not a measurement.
{"series": "on several surfaces: CoCp₂ dissociates at its bond to Cp", "what_changes": "the surface", "about": "These values are gathered from the members' own records, and the series may have further members that aren't given here. A pair of members is compared in the methods that have both. The methods disagree on it if two put it in opposite orders, each by more than any stated margin, and it's otherwise too close to tell if one is within that margin. Signs are counted likewise. A percentage is null where the mean size is within the margin. Agreement between methods doesn't show that they're right.", "quantities": [{"quantity": "the barrier from the lowest earlier minimum on the surface to the saddle, in eV", "methods_and_checks": [{"for": ["bare Al(111)", "bare Cu(111)", "bare Ir(111)", "bare Mo(110)", "bare Pt(111)", "bare Rh(111)", "bare Ru(0001)", "bare Ta(110)", "bare TiN(100)", "bare W(110)"], "about": "Plane-wave PAW DFT on slabs in the DFT code, with no zero-point terms. A learned potential proposed the structures, r²SCAN+rVV10 converged them, and any other method is a single point on those. This sort of step missed our check against measurements. Against 10 barriers from the gas to the dissociation of H₂, CH₄ and NH₃ on elemental metals, derived from experiments, r²SCAN+rVV10 was off by 0.34 eV on average (55% of their mean size), and too low in 9. Of 24 differences over 0.3 eV between those cases, r²SCAN+rVV10 had the right sign in 24, and was off by 0.26 eV (35%) on average. Most of the references are for a rigid face, where ours relaxes. That of H₂ on Ru is on the way in from the gas, where ours is a later saddle. No precursor was checked. RPBE has no dispersion term, so can put a state that dispersion binds, as it does a large adsorbed molecule, far too high. The methods' agreement is therefore also counted without it."}, {"for": ["bare Co(0001)"], "about": "Plane-wave PAW DFT on slabs in the DFT code, with no zero-point terms. A learned potential proposed the structures, r²SCAN+rVV10 converged them, and any other method is a single point on those. This sort of step missed our check against measurements. Against 10 barriers from the gas to the dissociation of H₂, CH₄ and NH₃ on elemental metals, derived from experiments, r²SCAN+rVV10 was off by 0.34 eV on average (55% of their mean size), and too low in 9. Of 24 differences over 0.3 eV between those cases, r²SCAN+rVV10 had the right sign in 24, and was off by 0.26 eV (35%) on average. Most of the references are for a rigid face, where ours relaxes. That of H₂ on Ru is on the way in from the gas, where ours is a later saddle. No precursor was checked. The methods' agreement is therefore also counted without them."}, {"for": ["bare Si(100), with buckled dimers (p(2×2))", "bare monoclinic HfO₂(-111)", "bare α-Al₂O₃(0001)"], "about": "Plane-wave PAW DFT on slabs in the DFT code, with no zero-point terms. A learned potential proposed the structures, r²SCAN+rVV10 converged them, and any other method is a single point on those. This sort of step missed our check against measurements. Against 2 measured activation energies of water's and methanol's sticking on Si(001), with zero-point terms added, r²SCAN+rVV10 was off by 0.45 eV on average (123% of their mean size), and too low in each. On the same structures the error was 0.27 eV (74%) in HSE06-D3(BJ), 0.33 eV (92%) in rev-vdW-DF2, 0.15 eV (40%) in RPBE. An apparent activation energy of sticking is only a rough measure of the saddle's energy from the gas. No precursor was checked. RPBE has no dispersion term, so can put a state that dispersion binds, as it does a large adsorbed molecule, far too high. The methods' agreement is therefore also counted without it."}], "members": [{"member": "bare Al(111)", "note": "Only a later part of the step has a saddle."}, {"member": "bare Co(0001)", "note": "Only a part of the step has a saddle."}, {"member": "bare Cu(111)", "note": "Its own record lists a doubt. Its saddle is very loose, or another motion's.", "r²SCAN+rVV10": 1.29, "rev-vdW-DF2": 1.82, "RPBE": 2.2}, {"member": "bare Ir(111)", "note": "Only a later part of the step has a saddle."}, {"member": "bare Mo(110)", "note": "Only a part of the step has a saddle."}, {"member": "bare Pt(111)", "note": "Only a later part of the step has a saddle."}, {"member": "bare Rh(111)", "note": "Its own record lists a doubt.", "r²SCAN+rVV10": 0.58, "rev-vdW-DF2": 0.85, "RPBE": 0.69}, {"member": "bare Ru(0001)", "note": "Its own record lists a doubt. Its saddle is very loose, or another motion's.", "r²SCAN+rVV10": 0.47, "rev-vdW-DF2": 0.65, "RPBE": 0.64}, {"member": "bare Si(100), with buckled dimers (p(2×2))", "note": "Only a part of the step has a saddle."}, {"member": "bare Ta(110)", "note": "No path was found."}, {"member": "bare TiN(100)", "note": "Its own record lists a doubt. The program warned of one of its states in rev-vdW-DF2 and RPBE.", "r²SCAN+rVV10": 0.59, "rev-vdW-DF2": 0.86, "RPBE": 1.12}, {"member": "bare W(110)", "note": "Its own record lists a doubt. Its path starts with one bond already parted, for which no saddle was located. Its path starts with a bond already parted, so its barrier may be only a later part's.", "r²SCAN+rVV10": 0.69, "rev-vdW-DF2": 0.74, "RPBE": 0.33}, {"member": "bare monoclinic HfO₂(-111)", "note": "Its own record lists a doubt.", "r²SCAN+rVV10": 1.49, "HSE06-D3(BJ)": 1.4, "rev-vdW-DF2": 1.54, "RPBE": 1.66}, {"member": "bare α-Al₂O₃(0001)", "note": "Its own record lists a doubt. The program warned of one of its states in rev-vdW-DF2.", "r²SCAN+rVV10": 1.25, "HSE06-D3(BJ)": 0.7, "rev-vdW-DF2": 1.74, "RPBE": 1.64}], "agreement": {"margin": 0.03, "all methods but RPBE": {"on_each_member's_sign": {"agree": 7, "disagree": 0}, "on_each_pair's_order": {"agree": 16, "disagree": 4, "too_close_to_tell": 1}}, "all methods": {"on_each_member's_sign": {"agree": 7, "disagree": 0}, "on_each_pair's_order": {"agree": 15, "disagree": 5, "too_close_to_tell": 1}}, "rev-vdW-DF2 against r²SCAN+rVV10": {"on_each_member's_sign": {"agree": 7, "disagree": 0}, "on_each_pair's_order": {"agree": 16, "disagree": 4, "too_close_to_tell": 1}, "mean_difference": 0.263, "mean_absolute_difference_as_percent_of_the_mean_size": 28.9, "mean_absolute_difference_in_changes_between_members_as_percent_of_their_mean_size": 46.9}, "HSE06-D3(BJ) against r²SCAN+rVV10": {"on_each_member's_sign": {"agree": 2, "disagree": 0}, "on_each_pair's_order": {"agree": 1, "disagree": 0}, "mean_difference": -0.32, "mean_absolute_difference_as_percent_of_the_mean_size": 23.4, "mean_absolute_difference_in_changes_between_members_as_percent_of_their_mean_size": 191.7}, "RPBE against r²SCAN+rVV10": {"on_each_member's_sign": {"agree": 7, "disagree": 0}, "on_each_pair's_order": {"agree": 15, "disagree": 4, "too_close_to_tell": 2}, "mean_difference": 0.274, "mean_absolute_difference_as_percent_of_the_mean_size": 41.5, "mean_absolute_difference_in_changes_between_members_as_percent_of_their_mean_size": 94.7}}}, {"quantity": "the largest rise on the whole way from the reactants to the products, any desorption included, in eV", "methods_and_checks": [{"for": ["bare Al(111)", "bare Cu(111)", "bare Ir(111)", "bare Mo(110)", "bare Pt(111)", "bare Rh(111)", "bare Ru(0001)", "bare Ta(110)", "bare TiN(100)", "bare W(110)"], "about": "Plane-wave PAW DFT on slabs in the DFT code, with no zero-point terms. A learned potential proposed the structures, r²SCAN+rVV10 converged them, and any other method is a single point on those. This sort of step missed our check against measurements. Against 10 barriers from the gas to the dissociation of H₂, CH₄ and NH₃ on elemental metals, derived from experiments, r²SCAN+rVV10 was off by 0.34 eV on average (55% of their mean size), and too low in 9. Of 24 differences over 0.3 eV between those cases, r²SCAN+rVV10 had the right sign in 24, and was off by 0.26 eV (35%) on average. Most of the references are for a rigid face, where ours relaxes. That of H₂ on Ru is on the way in from the gas, where ours is a later saddle. No precursor was checked. RPBE has no dispersion term, so can put a state that dispersion binds, as it does a large adsorbed molecule, far too high. The methods' agreement is therefore also counted without it."}, {"for": ["bare Co(0001)"], "about": "Plane-wave PAW DFT on slabs in the DFT code, with no zero-point terms. A learned potential proposed the structures, r²SCAN+rVV10 converged them, and any other method is a single point on those. This sort of step missed our check against measurements. Against 10 barriers from the gas to the dissociation of H₂, CH₄ and NH₃ on elemental metals, derived from experiments, r²SCAN+rVV10 was off by 0.34 eV on average (55% of their mean size), and too low in 9. Of 24 differences over 0.3 eV between those cases, r²SCAN+rVV10 had the right sign in 24, and was off by 0.26 eV (35%) on average. Most of the references are for a rigid face, where ours relaxes. That of H₂ on Ru is on the way in from the gas, where ours is a later saddle. No precursor was checked. The methods' agreement is therefore also counted without them."}, {"for": ["bare Si(100), with buckled dimers (p(2×2))", "bare monoclinic HfO₂(-111)", "bare α-Al₂O₃(0001)"], "about": "Plane-wave PAW DFT on slabs in the DFT code, with no zero-point terms. A learned potential proposed the structures, r²SCAN+rVV10 converged them, and any other method is a single point on those. This sort of step missed our check against measurements. Against 2 measured activation energies of water's and methanol's sticking on Si(001), with zero-point terms added, r²SCAN+rVV10 was off by 0.45 eV on average (123% of their mean size), and too low in each. On the same structures the error was 0.27 eV (74%) in HSE06-D3(BJ), 0.33 eV (92%) in rev-vdW-DF2, 0.15 eV (40%) in RPBE. An apparent activation energy of sticking is only a rough measure of the saddle's energy from the gas. No precursor was checked. RPBE has no dispersion term, so can put a state that dispersion binds, as it does a large adsorbed molecule, far too high. The methods' agreement is therefore also counted without it."}], "members": [{"member": "bare Al(111)", "note": "Only a later part of the step has a saddle."}, {"member": "bare Co(0001)", "note": "Its own record lists a doubt. One of its bonds parts where no saddle was located, so its value may be too low. Its path starts with a bond already parted, so its barrier may be only a later part's.", "r²SCAN+rVV10": 0.29, "rev-vdW-DF2": 0.33, "RPBE": 1.06}, {"member": "bare Cu(111)", "note": "Its own record lists a doubt. Its saddle is very loose, or another motion's.", "r²SCAN+rVV10": 1.29, "rev-vdW-DF2": 1.82, "RPBE": 2.2}, {"member": "bare Ir(111)", "note": "Only a later part of the step has a saddle."}, {"member": "bare Mo(110)", "note": "Its own record lists a doubt. One of its bonds parts where no saddle was located, so its value may be too low. Its path starts with one bond already parted, for which no saddle was located. Its path starts with a bond already parted, so its barrier may be only a later part's.", "r²SCAN+rVV10": 1.16, "rev-vdW-DF2": 1.26, "RPBE": 0.71}, {"member": "bare Pt(111)", "note": "Only a later part of the step has a saddle."}, {"member": "bare Rh(111)", "note": "Its own record lists a doubt.", "r²SCAN+rVV10": 0.58, "rev-vdW-DF2": 0.85, "RPBE": 0.69}, {"member": "bare Ru(0001)", "note": "Its own record lists a doubt. Its saddle is very loose, or another motion's.", "r²SCAN+rVV10": 0.47, "rev-vdW-DF2": 0.65, "RPBE": 0.64}, {"member": "bare Si(100), with buckled dimers (p(2×2))", "note": "Only a part of the step has a saddle."}, {"member": "bare Ta(110)", "note": "No path was found."}, {"member": "bare TiN(100)", "note": "Its own record lists a doubt. The program warned of one of its states in rev-vdW-DF2 and RPBE.", "r²SCAN+rVV10": 0.59, "rev-vdW-DF2": 0.86, "RPBE": 1.4}, {"member": "bare W(110)", "note": "Its own record lists a doubt. Its path starts with one bond already parted, for which no saddle was located. Its path starts with a bond already parted, so its barrier may be only a later part's.", "r²SCAN+rVV10": 0.69, "rev-vdW-DF2": 0.74, "RPBE": 0.33}, {"member": "bare monoclinic HfO₂(-111)", "note": "Its own record lists a doubt.", "r²SCAN+rVV10": 1.49, "HSE06-D3(BJ)": 1.4, "rev-vdW-DF2": 1.54, "RPBE": 1.93}, {"member": "bare α-Al₂O₃(0001)", "note": "Its own record lists a doubt. The program warned of one of its states in rev-vdW-DF2.", "r²SCAN+rVV10": 1.25, "HSE06-D3(BJ)": 0.7, "rev-vdW-DF2": 1.74, "RPBE": 1.64}], "agreement": {"margin": 0.03, "rev-vdW-DF2 against r²SCAN+rVV10": {"on_each_member's_sign": {"agree": 9, "disagree": 0}, "on_each_pair's_order": {"agree": 31, "disagree": 4, "too_close_to_tell": 1}, "mean_difference": 0.22, "mean_absolute_difference_as_percent_of_the_mean_size": 25.4, "mean_absolute_difference_in_changes_between_members_as_percent_of_their_mean_size": 42.4}, "HSE06-D3(BJ) against r²SCAN+rVV10": {"on_each_member's_sign": {"agree": 2, "disagree": 0}, "on_each_pair's_order": {"agree": 1, "disagree": 0}, "mean_difference": -0.32, "mean_absolute_difference_as_percent_of_the_mean_size": 23.4, "mean_absolute_difference_in_changes_between_members_as_percent_of_their_mean_size": 191.7}, "RPBE against r²SCAN+rVV10": {"on_each_member's_sign": {"agree": 9, "disagree": 0}, "on_each_pair's_order": {"agree": 25, "disagree": 9, "too_close_to_tell": 2}, "mean_difference": 0.31, "mean_absolute_difference_as_percent_of_the_mean_size": 56.5, "mean_absolute_difference_in_changes_between_members_as_percent_of_their_mean_size": 114.9}}}, {"quantity": "the saddle's energy from the gas, in eV", "methods_and_checks": [{"for": ["bare Al(111)", "bare Cu(111)", "bare Ir(111)", "bare Mo(110)", "bare Pt(111)", "bare Rh(111)", "bare Ru(0001)", "bare Ta(110)", "bare TiN(100)", "bare W(110)"], "about": "Plane-wave PAW DFT on slabs in the DFT code, with no zero-point terms. A learned potential proposed the structures, r²SCAN+rVV10 converged them, and any other method is a single point on those. This sort of step missed our check against measurements. Against 10 barriers from the gas to the dissociation of H₂, CH₄ and NH₃ on elemental metals, derived from experiments, r²SCAN+rVV10 was off by 0.34 eV on average (55% of their mean size), and too low in 9. Of 24 differences over 0.3 eV between those cases, r²SCAN+rVV10 had the right sign in 24, and was off by 0.26 eV (35%) on average. Most of the references are for a rigid face, where ours relaxes. That of H₂ on Ru is on the way in from the gas, where ours is a later saddle. No precursor was checked. RPBE has no dispersion term, so can put a state that dispersion binds, as it does a large adsorbed molecule, far too high. The methods' agreement is therefore also counted without it."}, {"for": ["bare Co(0001)"], "about": "Plane-wave PAW DFT on slabs in the DFT code, with no zero-point terms. A learned potential proposed the structures, r²SCAN+rVV10 converged them, and any other method is a single point on those. This sort of step missed our check against measurements. Against 10 barriers from the gas to the dissociation of H₂, CH₄ and NH₃ on elemental metals, derived from experiments, r²SCAN+rVV10 was off by 0.34 eV on average (55% of their mean size), and too low in 9. Of 24 differences over 0.3 eV between those cases, r²SCAN+rVV10 had the right sign in 24, and was off by 0.26 eV (35%) on average. Most of the references are for a rigid face, where ours relaxes. That of H₂ on Ru is on the way in from the gas, where ours is a later saddle. No precursor was checked. The methods' agreement is therefore also counted without them."}, {"for": ["bare Si(100), with buckled dimers (p(2×2))", "bare monoclinic HfO₂(-111)", "bare α-Al₂O₃(0001)"], "about": "Plane-wave PAW DFT on slabs in the DFT code, with no zero-point terms. A learned potential proposed the structures, r²SCAN+rVV10 converged them, and any other method is a single point on those. This sort of step missed our check against measurements. Against 2 measured activation energies of water's and methanol's sticking on Si(001), with zero-point terms added, r²SCAN+rVV10 was off by 0.45 eV on average (123% of their mean size), and too low in each. On the same structures the error was 0.27 eV (74%) in HSE06-D3(BJ), 0.33 eV (92%) in rev-vdW-DF2, 0.15 eV (40%) in RPBE. An apparent activation energy of sticking is only a rough measure of the saddle's energy from the gas. No precursor was checked. RPBE has no dispersion term, so can put a state that dispersion binds, as it does a large adsorbed molecule, far too high. The methods' agreement is therefore also counted without it."}], "members": [{"member": "bare Al(111)", "note": "Only a later part of the step has a saddle."}, {"member": "bare Co(0001)", "note": "Only a part of the step has a saddle."}, {"member": "bare Cu(111)", "note": "Its own record lists a doubt. Its saddle is very loose, or another motion's.", "r²SCAN+rVV10": 0.15, "rev-vdW-DF2": 0.75, "RPBE": 2.23}, {"member": "bare Ir(111)", "note": "Only a later part of the step has a saddle."}, {"member": "bare Mo(110)", "note": "Only a part of the step has a saddle."}, {"member": "bare Pt(111)", "note": "Only a later part of the step has a saddle."}, {"member": "bare Rh(111)", "note": "Its own record lists a doubt.", "r²SCAN+rVV10": -1.42, "rev-vdW-DF2": -0.93, "RPBE": 0.67}, {"member": "bare Ru(0001)", "note": "Its own record lists a doubt. Its saddle is very loose, or another motion's.", "r²SCAN+rVV10": -1.45, "rev-vdW-DF2": -1.01, "RPBE": 0.67}, {"member": "bare Si(100), with buckled dimers (p(2×2))", "note": "Only a part of the step has a saddle."}, {"member": "bare Ta(110)", "note": "No path was found."}, {"member": "bare TiN(100)", "note": "Its own record lists a doubt. The program warned of one of its states in rev-vdW-DF2 and RPBE.", "rev-vdW-DF2": 0.07, "RPBE": 1.4}, {"member": "bare W(110)", "note": "Its own record lists a doubt. Its path starts with one bond already parted, for which no saddle was located. Its path starts with a bond already parted, so its barrier may be only a later part's.", "r²SCAN+rVV10": -2.89, "rev-vdW-DF2": -2.68, "RPBE": -0.67}, {"member": "bare monoclinic HfO₂(-111)", "note": "Its own record lists a doubt.", "r²SCAN+rVV10": 0.35, "HSE06-D3(BJ)": 0.23, "rev-vdW-DF2": 0.61, "RPBE": 1.93}, {"member": "bare α-Al₂O₃(0001)", "note": "Its own record lists a doubt. The program warned of one of its states in rev-vdW-DF2.", "r²SCAN+rVV10": -0.07, "HSE06-D3(BJ)": -0.71, "rev-vdW-DF2": 0.58, "RPBE": 1.31}]}, {"quantity": "the adsorption energy, in eV", "methods_and_checks": [{"for": ["bare Al(111)", "bare Cu(111)", "bare Ir(111)", "bare Pt(111)", "bare Rh(111)", "bare Ru(0001)", "bare Ta(110)", "bare TiN(100)"], "about": "Plane-wave PAW DFT on slabs in the DFT code, with no zero-point terms. A learned potential proposed the structures, r²SCAN+rVV10 converged them, and any other method is a single point on those. This sort of step missed our check against measurements. Against 10 barriers from the gas to the dissociation of H₂, CH₄ and NH₃ on elemental metals, derived from experiments, r²SCAN+rVV10 was off by 0.34 eV on average (55% of their mean size), and too low in 9. Of 24 differences over 0.3 eV between those cases, r²SCAN+rVV10 had the right sign in 24, and was off by 0.26 eV (35%) on average. Most of the references are for a rigid face, where ours relaxes. That of H₂ on Ru is on the way in from the gas, where ours is a later saddle. No precursor was checked. RPBE has no dispersion term, so can put a state that dispersion binds, as it does a large adsorbed molecule, far too high. The methods' agreement is therefore also counted without it."}, {"for": ["bare Co(0001)"], "about": "Plane-wave PAW DFT on slabs in the DFT code, with no zero-point terms. A learned potential proposed the structures, r²SCAN+rVV10 converged them, and any other method is a single point on those. This sort of step missed our check against measurements. Against 10 barriers from the gas to the dissociation of H₂, CH₄ and NH₃ on elemental metals, derived from experiments, r²SCAN+rVV10 was off by 0.34 eV on average (55% of their mean size), and too low in 9. Of 24 differences over 0.3 eV between those cases, r²SCAN+rVV10 had the right sign in 24, and was off by 0.26 eV (35%) on average. Most of the references are for a rigid face, where ours relaxes. That of H₂ on Ru is on the way in from the gas, where ours is a later saddle. No precursor was checked. The methods' agreement is therefore also counted without them."}, {"for": ["bare Si(100), with buckled dimers (p(2×2))", "bare monoclinic HfO₂(-111)", "bare α-Al₂O₃(0001)"], "about": "Plane-wave PAW DFT on slabs in the DFT code, with no zero-point terms. A learned potential proposed the structures, r²SCAN+rVV10 converged them, and any other method is a single point on those. This sort of step missed our check against measurements. Against 2 measured activation energies of water's and methanol's sticking on Si(001), with zero-point terms added, r²SCAN+rVV10 was off by 0.45 eV on average (123% of their mean size), and too low in each. On the same structures the error was 0.27 eV (74%) in HSE06-D3(BJ), 0.33 eV (92%) in rev-vdW-DF2, 0.15 eV (40%) in RPBE. An apparent activation energy of sticking is only a rough measure of the saddle's energy from the gas. No precursor was checked. RPBE has no dispersion term, so can put a state that dispersion binds, as it does a large adsorbed molecule, far too high. The methods' agreement is therefore also counted without it."}], "members": [{"member": "bare Al(111)", "note": "Its own record lists a doubt. Its path starts with one bond already parted, for which no saddle was located.", "r²SCAN+rVV10": -0.74, "rev-vdW-DF2": -0.82, "RPBE": -0.03}, {"member": "bare Co(0001)", "note": "Its own record lists a doubt. Its path starts with a bond already parted, so its barrier may be only a later part's.", "r²SCAN+rVV10": -1.24, "rev-vdW-DF2": -0.92, "RPBE": 0.77}, {"member": "bare Cu(111)", "note": "Its own record lists a doubt.", "r²SCAN+rVV10": -1.14, "rev-vdW-DF2": -1.07, "RPBE": 0.03}, {"member": "bare Ir(111)", "note": "Its own record lists a doubt. Its path starts with one bond already parted, for which no saddle was located.", "r²SCAN+rVV10": -1.77, "rev-vdW-DF2": -1.69, "RPBE": -0.43}, {"member": "bare Pt(111)", "note": "Its own record lists a doubt. Its path starts with one bond already parted, for which no saddle was located.", "r²SCAN+rVV10": -2.15, "rev-vdW-DF2": -2.03, "RPBE": -0.62}, {"member": "bare Rh(111)", "note": "Its own record lists a doubt.", "r²SCAN+rVV10": -2.0, "rev-vdW-DF2": -1.78, "RPBE": -0.02}, {"member": "bare Ru(0001)", "note": "Its own record lists a doubt.", "r²SCAN+rVV10": -1.92, "rev-vdW-DF2": -1.66, "RPBE": 0.03}, {"member": "bare Si(100), with buckled dimers (p(2×2))", "note": "Its own record lists a doubt. One of its states has partly filled levels, and so no true spin state.", "r²SCAN+rVV10": -2.32, "HSE06-D3(BJ)": -2.31, "rev-vdW-DF2": -2.15, "RPBE": -0.9}, {"member": "bare Ta(110)", "note": "Its value was withheld."}, {"member": "bare TiN(100)", "note": "Its own record lists a doubt. The program warned of one of its states in rev-vdW-DF2 and RPBE.", "r²SCAN+rVV10": -0.98, "rev-vdW-DF2": -0.79, "RPBE": 0.28}, {"member": "bare monoclinic HfO₂(-111)", "note": "Its own record lists a doubt.", "r²SCAN+rVV10": -1.14, "HSE06-D3(BJ)": -1.17, "rev-vdW-DF2": -0.92, "RPBE": 0.27}, {"member": "bare α-Al₂O₃(0001)", "note": "Its own record lists a doubt.", "r²SCAN+rVV10": -1.33, "HSE06-D3(BJ)": -1.41, "rev-vdW-DF2": -1.16, "RPBE": -0.33}], "agreement": {"margin": 0.03, "all methods but RPBE": {"on_each_member's_sign": {"agree": 11, "disagree": 0}, "on_each_pair's_order": {"agree": 50, "disagree": 1, "too_close_to_tell": 4}}, "all methods": {"on_each_member's_sign": {"agree": 4, "disagree": 3, "too_close_to_tell": 4}, "on_each_pair's_order": {"agree": 39, "disagree": 12, "too_close_to_tell": 4}}, "rev-vdW-DF2 against r²SCAN+rVV10": {"on_each_member's_sign": {"agree": 11, "disagree": 0}, "on_each_pair's_order": {"agree": 50, "disagree": 1, "too_close_to_tell": 4}, "mean_difference": 0.158, "mean_absolute_difference_as_percent_of_the_mean_size": 11.4, "mean_absolute_difference_in_changes_between_members_as_percent_of_their_mean_size": 19.7}, "HSE06-D3(BJ) against r²SCAN+rVV10": {"on_each_member's_sign": {"agree": 3, "disagree": 0}, "on_each_pair's_order": {"agree": 3, "disagree": 0}, "mean_difference": -0.0333, "mean_absolute_difference_as_percent_of_the_mean_size": 2.5, "mean_absolute_difference_in_changes_between_members_as_percent_of_their_mean_size": 7.6}, "RPBE against r²SCAN+rVV10": {"on_each_member's_sign": {"agree": 4, "disagree": 3, "too_close_to_tell": 4}, "on_each_pair's_order": {"agree": 39, "disagree": 12, "too_close_to_tell": 4}, "mean_difference": 1.43, "mean_absolute_difference_as_percent_of_the_mean_size": 94.3, "mean_absolute_difference_in_changes_between_members_as_percent_of_their_mean_size": 77.6}}}, {"quantity": "the reaction energy, in eV", "methods_and_checks": [{"for": ["bare Al(111)", "bare Cu(111)", "bare Ir(111)", "bare Mo(110)", "bare Pt(111)", "bare Rh(111)", "bare Ru(0001)", "bare Ta(110)", "bare TiN(100)", "bare W(110)"], "about": "Plane-wave PAW DFT on slabs in the DFT code, with no zero-point terms. A learned potential proposed the structures, r²SCAN+rVV10 converged them, and any other method is a single point on those. This sort of step missed our check against measurements. Against 10 barriers from the gas to the dissociation of H₂, CH₄ and NH₃ on elemental metals, derived from experiments, r²SCAN+rVV10 was off by 0.34 eV on average (55% of their mean size), and too low in 9. Of 24 differences over 0.3 eV between those cases, r²SCAN+rVV10 had the right sign in 24, and was off by 0.26 eV (35%) on average. Most of the references are for a rigid face, where ours relaxes. That of H₂ on Ru is on the way in from the gas, where ours is a later saddle. No precursor was checked. RPBE has no dispersion term, so can put a state that dispersion binds, as it does a large adsorbed molecule, far too high. The methods' agreement is therefore also counted without it."}, {"for": ["bare Co(0001)"], "about": "Plane-wave PAW DFT on slabs in the DFT code, with no zero-point terms. A learned potential proposed the structures, r²SCAN+rVV10 converged them, and any other method is a single point on those. This sort of step missed our check against measurements. Against 10 barriers from the gas to the dissociation of H₂, CH₄ and NH₃ on elemental metals, derived from experiments, r²SCAN+rVV10 was off by 0.34 eV on average (55% of their mean size), and too low in 9. Of 24 differences over 0.3 eV between those cases, r²SCAN+rVV10 had the right sign in 24, and was off by 0.26 eV (35%) on average. Most of the references are for a rigid face, where ours relaxes. That of H₂ on Ru is on the way in from the gas, where ours is a later saddle. No precursor was checked. The methods' agreement is therefore also counted without them."}, {"for": ["bare Si(100), with buckled dimers (p(2×2))", "bare monoclinic HfO₂(-111)", "bare α-Al₂O₃(0001)"], "about": "Plane-wave PAW DFT on slabs in the DFT code, with no zero-point terms. A learned potential proposed the structures, r²SCAN+rVV10 converged them, and any other method is a single point on those. This sort of step missed our check against measurements. Against 2 measured activation energies of water's and methanol's sticking on Si(001), with zero-point terms added, r²SCAN+rVV10 was off by 0.45 eV on average (123% of their mean size), and too low in each. On the same structures the error was 0.27 eV (74%) in HSE06-D3(BJ), 0.33 eV (92%) in rev-vdW-DF2, 0.15 eV (40%) in RPBE. An apparent activation energy of sticking is only a rough measure of the saddle's energy from the gas. No precursor was checked. RPBE has no dispersion term, so can put a state that dispersion binds, as it does a large adsorbed molecule, far too high. The methods' agreement is therefore also counted without it."}], "members": [{"member": "bare Al(111)", "note": "Its own record lists a doubt.", "r²SCAN+rVV10": -1.99, "rev-vdW-DF2": -2.4, "RPBE": -0.76}, {"member": "bare Co(0001)", "note": "Its own record lists a doubt. Its path starts with a bond already parted, so its barrier may be only a later part's.", "r²SCAN+rVV10": -3.0, "rev-vdW-DF2": -2.77, "RPBE": -0.66}, {"member": "bare Cu(111)", "note": "Its own record lists a doubt.", "r²SCAN+rVV10": -1.71, "rev-vdW-DF2": -1.1, "RPBE": 0.75}, {"member": "bare Ir(111)", "note": "Its own record lists a doubt.", "r²SCAN+rVV10": -4.16, "rev-vdW-DF2": -3.74, "RPBE": -1.51}, {"member": "bare Mo(110)", "note": "Its own record lists a doubt. Its path starts with a bond already parted, so its barrier may be only a later part's.", "r²SCAN+rVV10": -5.03, "rev-vdW-DF2": -4.89, "RPBE": -2.71}, {"member": "bare Pt(111)", "note": "Its own record lists a doubt.", "r²SCAN+rVV10": -3.81, "rev-vdW-DF2": -3.22, "RPBE": -1.03}, {"member": "bare Rh(111)", "note": "Its own record lists a doubt.", "r²SCAN+rVV10": -4.02, "rev-vdW-DF2": -3.72, "RPBE": -1.47}, {"member": "bare Ru(0001)", "note": "Its own record lists a doubt.", "r²SCAN+rVV10": -4.29, "rev-vdW-DF2": -4.06, "RPBE": -1.79}, {"member": "bare Si(100), with buckled dimers (p(2×2))", "note": "Its own record lists a doubt. One of its states has partly filled levels, and so no true spin state.", "r²SCAN+rVV10": -3.02, "HSE06-D3(BJ)": -2.66, "rev-vdW-DF2": -2.95, "RPBE": -1.42}, {"member": "bare Ta(110)", "r²SCAN+rVV10": -5.35, "rev-vdW-DF2": -4.84, "RPBE": -2.96}, {"member": "bare TiN(100)", "note": "Its own record lists a doubt.", "r²SCAN+rVV10": -2.7, "rev-vdW-DF2": -2.64, "RPBE": -0.75}, {"member": "bare W(110)", "note": "Its own record lists a doubt. Its path starts with a bond already parted, so its barrier may be only a later part's.", "r²SCAN+rVV10": -5.55, "rev-vdW-DF2": -5.22, "RPBE": -3.06}, {"member": "bare monoclinic HfO₂(-111)", "note": "Its own record lists a doubt. The program warned of one of its states in rev-vdW-DF2 and RPBE.", "r²SCAN+rVV10": -1.18, "HSE06-D3(BJ)": -1.8, "rev-vdW-DF2": -0.45, "RPBE": 1.2}, {"member": "bare α-Al₂O₃(0001)", "note": "Its own record lists a doubt.", "r²SCAN+rVV10": -1.75, "HSE06-D3(BJ)": -2.61, "rev-vdW-DF2": -0.74, "RPBE": 0.4}], "agreement": {"margin": 0.03, "all methods but RPBE": {"on_each_member's_sign": {"agree": 14, "disagree": 0}, "on_each_pair's_order": {"agree": 87, "disagree": 2, "too_close_to_tell": 2}}, "all methods": {"on_each_member's_sign": {"agree": 11, "disagree": 3}, "on_each_pair's_order": {"agree": 83, "disagree": 5, "too_close_to_tell": 3}}, "rev-vdW-DF2 against r²SCAN+rVV10": {"on_each_member's_sign": {"agree": 14, "disagree": 0}, "on_each_pair's_order": {"agree": 87, "disagree": 2, "too_close_to_tell": 2}, "mean_difference": 0.344, "mean_absolute_difference_as_percent_of_the_mean_size": 11.9, "mean_absolute_difference_in_changes_between_members_as_percent_of_their_mean_size": 23.3}, "HSE06-D3(BJ) against r²SCAN+rVV10": {"on_each_member's_sign": {"agree": 3, "disagree": 0}, "on_each_pair's_order": {"agree": 3, "disagree": 0}, "mean_difference": -0.373, "mean_absolute_difference_as_percent_of_the_mean_size": 30.9, "mean_absolute_difference_in_changes_between_members_as_percent_of_their_mean_size": 66.3}, "RPBE against r²SCAN+rVV10": {"on_each_member's_sign": {"agree": 11, "disagree": 3}, "on_each_pair's_order": {"agree": 86, "disagree": 3, "too_close_to_tell": 2}, "mean_difference": 2.27, "mean_absolute_difference_as_percent_of_the_mean_size": 66.8, "mean_absolute_difference_in_changes_between_members_as_percent_of_their_mean_size": 26.5}}}]}